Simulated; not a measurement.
{"formula": "Ba3Cu2Zn2Sb4", "space_group": "P-3m1", "property": "plasma frequency and Fermi velocity", "method": {"name": "r²SCAN+rVV10", "program": "The DFT code and BoltzTraP2 26.3.1", "known_error": "In our tests on 28 metals, its plasma frequencies missed the measured ones by 13% in the median and were mostly too high, most of all in the magnets Fe and FeSn, at 1.7 and 2.6 times the measured."}, "caution": "Some of these results are doubtful; see the notes after them.", "structure": {"cell": {"a": 4.566, "c": 17.454}, "sites": [["Ba", "1a", 0, 0, 0], ["Ba", "2c", 0, 0, 0.2725], ["Cu", "2d", "1/3", "2/3", 0.1371], ["Zn", "2d", "1/3", "2/3", 0.5608], ["Sb", "2d", "1/3", "2/3", 0.4011], ["Sb", "2d", "1/3", "2/3", 0.8639]], "relaxed_in": "r²SCAN+rVV10", "starting_structure": "a calculated one from the Alexandria database"}, "values": {"plasma_frequency_eV": null, "rms_fermi_velocity_1e5_m_per_s": null, "resistivity_times_mean_free_path_1e-16_ohm_m2": null}, "ground_state": {"method": "r²SCAN+rVV10", "program": "dft", "energy_above_hull_meV_per_atom": 28, "magnetic_order": "none"}, "notes_on_the_results": {"notes": ["The sums over the Fermi surface are at 300 K, without spin–orbit coupling. The plasma frequency is Drude's, unscreened. All electrons are taken to have one mean free path λ, which isn't calculated. Correlations that make electrons heavier are left out. The figures below failed a check, so they are only a guide, and aren't given as values.", "The plasma frequency is 0.94 eV in the ab plane and 0.16 along c, with a root mean square of 0.77. The root-mean-square velocity is 4.62 × 10⁵ m/s. On their own k-mesh, these sums have 0.031 states per eV and atom at the Fermi level.", "The resistivity times λ is 298 × 10⁻¹⁶ Ω m² in the ab plane and 4600 along c, with a harmonic mean of 433. A product of over 999 isn't given as a value, since it is only rough, and the k-mesh's noise can make it far too low.", "These figures aren't settled: between the two densest k-meshes that were used, the lowest, the middle and the highest plasma frequency differ by 0.00, 0.06 and 0.06 eV, and their root mean square by 6%.", "A plasma frequency under 0.2 eV may be mostly the k-mesh's noise.", "A check of the slopes at some points suggests that the interpolation makes the plasma frequency about 5% too low.", "The remaining notes are on the crystal's structure and ground state.", "The ground state's bands, in r²SCAN+rVV10, touch or overlap only slightly, and that functional can close a real gap."]}, "run_times": {"this_property": ["r²SCAN+rVV10 single point with band energies, 23 runs (11 atoms, 225 k-points): from 9 s (bands at 36 k-points) to 93 s (bands at 1,392 k-points) on 16 vCPUs (AMD EPYC), summing to 19 min.", "BoltzTraP2, band interpolation and Boltzmann transport, 5 runs (11 atoms, 7 bands): from 2 s (216 irreducible k-points) to 17 s (1,541 irreducible k-points) on 4 vCPUs, summing to 29 s.", "BoltzTraP2, band interpolation and Boltzmann transport, 2 runs (11 atoms, 7 bands): 54 s (4,297 irreducible k-points) and 12 min (12,526 irreducible k-points) on 32 vCPUs (AMD EPYC).", "Together these used 12 vCPU-hours."]}}